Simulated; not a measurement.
{"formula": "NaYbNiWO6", "space_group": "P2_1", "property": "electric field gradients and quadrupole couplings", "method": {"name": "r²SCAN+U (U = 2.4 eV on Ni and 3 eV on W)", "program": "our DFT code", "known_error": "In our tests on 74 crystals, none a known magnet or with a U, 83 quadrupole couplings lay typically 10% from the measured ones, but small ones can be far off, and in four salts with nearly degenerate d orbitals Fe's Mössbauer splittings were mostly 1.6 to 3 times too large."}, "notes": ["The gradients are for atoms at rest. Vzz is the tensor's principal value of largest size. A coupling is the size of eQVzz/h, for the isotope's tabulated quadrupole moment Q (Stone, IAEA, INDC(NDS)-0833, 2021). A site's number counts its element's sites in the structure's order.", "Spin–orbit coupling is left out, which can move the gradients at and beside Yb and W. In our tests it moved some heavy elements' by next to nothing, and Bi's in Bi₂Se₃ by over half.", "The gradient at Ni is less sure than the known error says. In our repeats of gradients over 0.3 × 10²¹ V/m² that passed our other checks, our DFT code's and VASP's sizes differed by over a quarter at 17 of 48 sites of Ni and 12 of 44 of Ir, against 4% of all others.", "We haven't compared a gradient at W with measurement, so the known error doesn't cover it.", "The gradients are those of the magnetic state, whose order, uneven filling of the orbitals or slight distortion can give a site a gradient or an asymmetry that the structure's symmetry forbids. Where it makes a site's atoms differ, the largest is given. An NQR line leaves out the hyperfine field of that order, which would split it.", "The remaining notes are on the crystal's structure and ground state.", "r²SCAN binds trivalent Yb too weakly, by about 0.6 eV for each Yb atom beyond its usual error, and divalent YbCl₂ by 0.4, in our tests against measurement. It also puts Yb's filled 4f levels too high, which narrows the gap of a compound of divalent Yb or closes it.", "Beside the open 4f shell of trivalent Ce, Eu or Yb, the gap in r²SCAN+U usually opens at the 4f levels, and was 4 to 8 times too narrow in our tests on five oxides.", "r²SCAN+U can choose the wrong magnetic order, or give one to a crystal that really has none."], "caution": "Some of these results are doubtful; see the notes after them.", "structure": {"cell": {"a": 5.284, "b": 5.485, "c": 7.717, "beta": 89.93}, "sites": [["Na", "2a", 0.2458, 0, -0.0014], ["Yb", "2a", 0.2628, 0.8934, 0.4992], ["Ni", "2a", 0.2496, 0.4549, 0.2509], ["W", "2a", 0.2401, 0.46, 0.7643], ["O", "2a", 0.0583, 0.7832, 0.2218], ["O", "2a", 0.0791, 0.7635, 0.782], ["O", "2a", 0.1397, 0.499, 0.5034], ["O", "2a", 0.3285, 0.4296, 0.9905], ["O", "2a", 0.4353, 0.1781, 0.6829], ["O", "2a", 0.4613, 0.1508, 0.3148]], "relaxed_in": "r²SCAN+U (U = 2.4 eV on Ni and 3 eV on W)", "starting_structure": "a calculated one from the Open Quantum Materials Database"}, "values": {"sites": {"Na": {"Vzz_1e21_V_per_m2": -0.71, "asymmetry": 0.88, "Vzz_axis": "at 55° to its shortest bond (to O)", "isotope": "23Na", "quadrupole_coupling_size_MHz": 1.79, "highest_NQR_line_MHz": 1.0}, "Yb": {"Vzz_1e21_V_per_m2": null}, "Ni": {"Vzz_1e21_V_per_m2": -1.3, "asymmetry": 0.48, "isotope": "61Ni", "quadrupole_coupling_size_MHz": 5.1, "highest_NQR_line_MHz": 2.65}, "W": {"Vzz_1e21_V_per_m2": 7.77, "asymmetry": 0.61}, "O1": {"Vzz_1e21_V_per_m2": 2.52, "asymmetry": 0.26, "isotope": "17O", "quadrupole_coupling_size_MHz": 1.56, "highest_NQR_line_MHz": 0.463}, "O2": {"Vzz_1e21_V_per_m2": 3.56, "asymmetry": 0.5, "isotope": "17O", "quadrupole_coupling_size_MHz": 2.2, "highest_NQR_line_MHz": 0.633}, "O3": {"Vzz_1e21_V_per_m2": 3.73, "asymmetry": 0.51, "isotope": "17O", "quadrupole_coupling_size_MHz": 2.31, "highest_NQR_line_MHz": 0.662}, "O4": {"Vzz_1e21_V_per_m2": 2.35, "asymmetry": 0.15, "isotope": "17O", "quadrupole_coupling_size_MHz": 1.45, "highest_NQR_line_MHz": 0.434}, "O5": {"Vzz_1e21_V_per_m2": 4.0, "asymmetry": 0.26, "isotope": "17O", "quadrupole_coupling_size_MHz": 2.48, "highest_NQR_line_MHz": 0.733}, "O6": {"Vzz_1e21_V_per_m2": 4.45, "asymmetry": 0.27, "isotope": "17O", "quadrupole_coupling_size_MHz": 2.75, "highest_NQR_line_MHz": 0.814}}}, "ground_state": {"method": "r²SCAN+U", "program": "our DFT code", "energy_above_hull_meV_per_atom": 19, "magnetic_order": "antiferromagnetic"}, "notes_on_the_results": {"notes": ["In 10²¹ V/m², Vzz comes out as −12.5 (asymmetry 0.40) at Yb. That isn't given as a value, since the f shell may be partly filled, and this calculation can't be relied on for which of its orbitals are filled.", "Where the asymmetry is near 1, Vzz's sign and axis say little."]}, "run_times": {"this_property": ["Our DFT code, r²SCAN+U single point with electric field gradients, with its SCF unconverged, 2 runs (40 atoms, 96 k-points, spin-polarised): 31 to 38 min each on 16 vCPUs (Intel Xeon).", "Our DFT code, r²SCAN+U single point with electric field gradients (40 atoms, 96 k-points, spin-polarised): 29 min on 32 vCPUs (Intel Xeon).", "Together these used 34 vCPU-hours."]}}